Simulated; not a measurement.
{"formula": "Ni3In2S2", "space_group": "R-3m", "property": "surface energy and work function", "of": {"face": "(0 0 0 1)", "termination": "half a plane of In, with S at 0.76 Å beneath it as cut"}, "method": {"name": "r²SCAN on a slab", "program": "dft", "known_error": "In our r²SCAN tests, work functions were 0.2 eV too low on average and up to 0.7 (37 faces of 16 crystals), and five elements' mean surface energies within 21% of measurement; compounds' are untested."}, "notes": ["The slab has no spin, so any moment that Ni would take up at the face is left out.", "The surface stress is rough: in our test on one face of a metal, it went from 0.8 to 1.9 N/m with the mesh and the thickness.", "The cut leaves half of one plane on each side, and a face that ends in a whole plane can have very different values.", "The slab is bare and stoichiometric. A learned potential (PET-OMat) chose its cut and starting positions, from which r²SCAN relaxed it. A reconstruction may have been missed, and no other thickness was tried."], "values": {"surface_energy_J_per_m2": 0.59, "work_function_eV": 4.75, "tensile_surface_stress_averaged_over_directions_N_per_m": 1.1, "outer_atoms_move_out_from_slab_middle_A": {"In": 0.18}}, "structure": {"cell": {"a": 5.375, "c": 13.486}, "sites": [["Ni", "9d", 0.5, 0, 0.5], ["In", "3a", 0, 0, 0], ["In", "3b", 0, 0, 0.5], ["S", "6c", 0, 0, 0.277]], "relaxed_in": "r²SCAN", "starting_structure": "a calculated one from the Materials Project", "slab": {"atoms": 56, "thickness_A": 18.0, "surface_cell": {"a": 5.37, "b": 9.31, "gamma": 90.0}}}, "ground_state": {"method": "r²SCAN", "program": "dft", "energy_above_hull_meV_per_atom": 0, "magnetic_order": "none"}, "notes_on_the_results": {"notes": ["The cut breaks 12.0 Ni–In (2.73 Å) and 8.0 In–S (3.01 Å) bonds per nm², besides 12.0 In–S (3.19 Å) contacts, for the two new faces together.", "Another cut of this face gives 0.6 J/m², as the mean of its two sides."]}, "run_times": {"this_property": ["The learned potential PET-OMat, first guess at the structure, which DFT may not use (7 atoms): 9 s on 4 vCPUs (AMD EPYC).", "The learned potential PET-OMat, screening and relaxations of candidate slabs, 3 runs (at most 112 atoms): from 47 s (1 face) to 5.6 min (12 faces) on 16 vCPUs, summing to 7.4 min.", "r²SCAN relaxation in a fixed cell, 5 runs (cell with vacuum): from 32 s (28 atoms, 49 k-points, 5 steps) to 1.8 min (56 atoms, 28 k-points, 8 steps) on 16 vCPUs (AMD EPYC), summing to 5.5 min.", "r²SCAN single point, 7 runs: from 42 s (28 atoms, 121 k-points, cell with vacuum) to 1.9 min (56 atoms, 66 k-points, cell with vacuum) on 16 vCPUs (AMD EPYC), summing to 8.8 min.", "r²SCAN single point, 3 runs (7 atoms): from 59 s (1,815 k-points) to 2.1 min (1,870 k-points) on 4 vCPUs (AMD EPYC), summing to 5.1 min.", "Together these used 6.2 vCPU-hours.", "These runs were for 5 cuts of its faces together."]}}